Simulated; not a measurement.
{"material": "amorphous SiO₂/largely crystalline HfO₂ with an oxide layer of Li", "family": "dipole layers between amorphous silica and largely crystalline hafnia", "design": {"dopant": "Li", "codopant": null, "share": 50}, "added_cations_1e14_per_cm2": {"Li": 7.26}, "method": "Learned potentials made this structure. NEP89 quenched the two films, and PET-MAD relaxed them, and then, with every mass set to 25 u, melted the middle of the stack at 5000 K, held it at 3200 K for 4.5 ps, cooled it to 1400 K in 9 ps and then to 100 K, and relaxed it. r²SCAN at 500 eV (PAW, Γ point, dipole correction) then relaxed it for up to 12 steps, towards 0.12 eV/Å. Atoms tagged 0 stayed where the potentials put them, and those tagged 2 moved as one body. The undoped stacks' and crystalline oxides' values were calculated beforehand in the DFT code, with the same PAW files. A threshold shift is the vacuum step of a blank, which is the same stack with a layer of HfO₂, less this stack's.", "check_against_measurements": "This method missed its check: for six elements, differences between mean shifts were 0.32 V off, where 0.25 was allowed and predicting no change gives 0.44. That supports a large change's direction, and not its size. The other quantities are unchecked. No measured shift was compared for Li.", "limits": "There is no silicon channel, gate metal or fixed charge, and the layer was put at the interface by hand. The potentials have no explicit long-range electrostatics. PET-MAD's energies favour large dipoles more than r²SCAN's do, so it probably exaggerates differences between layers. The slab's free faces can set its gap. The melt's height is fixed by an assumed volume for each oxide, which the added thickness mostly repeats.", "note": "This is one small glass. Its step scatters from glass to glass by 0.6 to 1.2 V, depending on the layer, so only the mean of many is a prediction. A state's shares are as the DFT code divides it among the atoms, and another division would give other shares.", "zero_of_the_shifts": "The blank only adds HfO₂ to HfO₂, which should shift nothing, yet its vacuum step lies 0.26 ± 0.05 V from that of the stack with no layer, for an unknown cause. So the zero of these shifts is unsure by about that much, and those from the blank were mostly more negative than the measured ones.", "threshold_shift_of_all_cells_V": {"mean": -0.852, "standard_error": 0.079, "cells": 126, "mean_from_the_stack_with_no_layer": -0.586}, "r2SCAN": {"vacuum_step_hafnia_less_silica_eV": -0.217, "slab_gap_eV": 4.353, "highest_filled_state_shares": {"O": 0.94, "Si": 0.0, "Hf": 0.06, "Li": 0.0}, "lowest_empty_state_shares": {"O": 0.69, "Si": 0.22, "Hf": 0.04, "Li": 0.05}, "threshold_shift_V": -1.06, "largest_force_left_eV_per_angstrom": 0.063, "dopants": {"Li": {"effective_coordination_number": 2.91, "oxygen_bond_angstrom": 1.969, "share_of_its_oxygens_on_Si": 0.65, "share_of_its_oxygens_on_Hf": 0.57}}, "Si_O_Si_bridges": 43, "oxygens_on_one_Si": 11, "O_O_bonds": 0}, "structure_from_the_learned_potentials": {"cell_angstrom": [10.5, 10.5, 28.0], "elements": "O O O O O O Si O Si Si Si O O O O O Si Si Si O O O O O O Si Si Si O O O Si O O O O Si O O O O Si O O O O Si Si O O Si Si O O Si O O O O O Si Si Si Si O O O Si O O O Si O O Hf O O Hf Hf Hf O O O Hf O O O O Hf O O O Hf O O Hf O O O O Hf O Hf O O Hf O O O O O O Hf Hf Hf O Hf Hf O O O Hf Hf O Hf O O O Hf O Hf O O O O O O O O Hf Hf O O Hf Li O O Li O Li Li O Li Li Li Li", "tags": "010001100100101110101101100111011110100001101111011100001100000110101010222211121121122122122121222111221222211122111111122211121211212121222211111111111111", "positions_angstrom": [[2.609, 7.785, 8.485], [5.786, 1.652, 12.838], [5.663, 5.964, 8.702], [4.306, 8.141, 6.537], [8.296, 1.01, 6.374], [6.6, 7.188, 12.563], [9.658, 8.576, 13.34], [8.242, 5.737, 7.697], [5.286, 4.387, 8.636], [10.223, 2.207, 11.767], [10.488, 8.053, 6.651], [6.395, 3.799, 7.627], [3.858, 3.064, 12.188], [2.153, 3.563, 5.917], [5.244, 3.817, 10.134], [1.128, 9.543, 9.888], [3.972, 2.893, 10.594], [8.825, 5.439, 6.211], [1.257, 8.03, 9.354], [3.838, 4.085, 7.974], [4.274, 1.434, 9.94], [1.168, 5.345, 12.597], [0.274, 1.742, 6.207], [8.985, 8.124, 11.899], [2.565, 9.693, 13.898], [6.728, 1.001, 6.704], [0.624, 3.317, 6.451], [3.655, 8.701, 13.316], [7.676, 7.007, 9.983], [9.99, 0.824, 10.946], [6.477, 1.127, 8.332], [5.484, 0.435, 9.434], [0.854, 2.058, 12.853], [6.312, 0.05, 10.776], [4.592, 7.827, 14.362], [6.797, 8.0, 7.721], [1.216, 3.107, 9.41], [1.538, 8.068, 6.133], [9.853, 0.628, 8.402], [2.889, 5.972, 6.462], [6.051, 10.086, 6.28], [1.504, 6.859, 12.25], [1.491, 1.523, 9.308], [4.785, 4.361, 5.557], [4.56, 9.634, 12.368], [2.592, 3.625, 10.087], [4.984, 3.174, 13.457], [0.346, 0.424, 9.644], [9.567, 6.902, 5.913], [0.08, 3.368, 10.574], [7.85, 6.988, 11.59], [8.165, 4.167, 12.828], [9.976, 4.324, 5.881], [4.895, 9.647, 8.602], [7.15, 6.618, 8.514], [6.222, 2.207, 5.72], [0.555, 7.691, 13.294], [1.1, 7.03, 10.638], [7.487, 4.775, 5.448], [0.604, 3.731, 8.006], [3.409, 4.463, 6.44], [5.507, 8.925, 7.283], [6.265, 3.812, 6.006], [5.865, 0.104, 12.367], [3.018, 7.452, 12.418], [0.049, 7.833, 8.303], [10.023, 10.096, 13.701], [2.859, 7.511, 6.902], [8.45, 5.401, 11.774], [9.984, 9.557, 6.302], [8.724, 7.939, 14.49], [9.77, 0.587, 6.795], [8.885, 3.556, 20.538], [1.892, 8.807, 20.545], [7.136, 10.221, 21.023], [3.636, 1.161, 22.552], [9.624, 7.554, 17.499], [6.756, 8.197, 14.596], [1.888, 9.149, 18.139], [5.387, 2.308, 22.126], [1.487, 3.448, 17.633], [6.886, 2.243, 18.172], [3.641, 8.852, 22.503], [1.163, 0.331, 14.649], [4.497, 4.817, 13.871], [1.889, 6.085, 20.735], [7.138, 6.412, 22.547], [7.442, 2.197, 15.44], [7.137, 4.971, 21.022], [1.888, 3.557, 20.541], [6.318, 9.371, 16.329], [5.39, 3.554, 20.539], [3.637, 10.22, 21.027], [7.34, 7.572, 18.563], [8.887, 8.805, 20.541], [3.029, 3.009, 16.244], [0.139, 6.412, 22.55], [5.386, 0.834, 20.738], [7.138, 1.162, 22.548], [6.913, 9.942, 13.43], [7.404, 4.233, 15.596], [8.916, 4.586, 14.188], [8.886, 2.309, 22.123], [3.639, 3.603, 22.497], [7.063, 4.885, 18.959], [1.89, 7.556, 22.127], [1.888, 0.835, 20.737], [0.137, 1.163, 22.55], [3.639, 6.41, 22.548], [3.727, 4.868, 18.948], [3.976, 2.309, 17.842], [6.662, 6.264, 15.289], [0.138, 10.222, 21.026], [3.638, 4.971, 21.021], [8.738, 5.964, 18.323], [0.06, 5.303, 18.965], [5.585, 8.572, 18.306], [7.088, 0.78, 16.839], [7.026, 10.13, 18.816], [2.856, 5.069, 16.221], [4.717, 7.207, 17.218], [5.388, 7.557, 22.123], [1.888, 2.308, 22.125], [0.137, 8.853, 22.501], [5.446, 3.598, 18.459], [5.529, 4.345, 16.553], [8.836, 4.576, 16.866], [8.888, 0.832, 20.735], [1.961, 5.355, 18.159], [5.386, 8.806, 20.538], [4.611, 5.986, 15.647], [8.876, 0.149, 16.975], [5.388, 6.083, 20.733], [1.918, 7.282, 17.761], [7.135, 8.854, 22.498], [4.336, 2.471, 14.776], [7.138, 3.605, 22.499], [3.745, 9.684, 18.748], [0.135, 3.604, 22.496], [0.137, 4.972, 21.023], [8.888, 7.557, 22.126], [8.888, 6.084, 20.736], [6.644, 3.882, 13.355], [8.875, 9.136, 18.337], [2.015, 3.62, 12.848], [8.753, 2.74, 12.285], [1.455, 2.147, 15.394], [0.057, 3.142, 16.511], [1.46, 9.998, 16.403], [10.323, 5.871, 14.165], [10.376, 5.213, 11.089], [0.167, 9.938, 18.956], [4.918, 6.233, 12.67], [2.266, 2.43, 19.021], [7.628, 1.369, 13.71], [8.479, 2.409, 19.134]]}, "structure_after_r2SCAN": {"cell_angstrom": [10.5, 10.5, 28.0], "elements": "O O O O O O Si O Si Si Si O O O O O Si Si Si O O O O O O Si Si Si O O O Si O O O O Si O O O O Si O O O O Si Si O O Si Si O O Si O O O O O Si Si Si Si O O O Si O O O Si O O Hf O O Hf Hf Hf O O O Hf O O O O Hf O O O Hf O O Hf O O O O Hf O Hf O O Hf O O O O O O Hf Hf Hf O Hf Hf O O O Hf Hf O Hf O O O Hf O Hf O O O O O O O O Hf Hf O O Hf Li O O Li O Li Li O Li Li Li Li", "tags": "010001100100101110101101100111011110100001101111011100001100000110101010222211121121122122122121222111221222211122111111122211121211212121222211111111111111", "positions_angstrom": [[2.609, 7.785, 8.485], [5.801, 1.643, 12.764], [5.663, 5.964, 8.702], [4.306, 8.141, 6.537], [8.296, 1.01, 6.374], [6.65, 7.172, 12.522], [9.723, 8.535, 13.309], [8.242, 5.737, 7.697], [5.286, 4.387, 8.636], [10.231, 2.183, 11.752], [10.488, 8.053, 6.651], [6.395, 3.799, 7.627], [3.858, 3.038, 12.166], [2.153, 3.563, 5.917], [5.246, 3.8, 10.122], [1.128, 9.528, 9.89], [3.972, 2.872, 10.579], [8.825, 5.439, 6.211], [1.258, 8.017, 9.356], [3.838, 4.085, 7.974], [4.277, 1.419, 9.917], [1.229, 5.302, 12.561], [0.274, 1.742, 6.207], [9.056, 8.085, 11.865], [2.608, 9.68, 13.832], [6.728, 1.001, 6.704], [0.624, 3.317, 6.451], [3.701, 8.685, 13.26], [7.704, 7.015, 9.958], [9.985, 0.802, 10.938], [6.477, 1.127, 8.332], [5.494, 0.427, 9.43], [0.878, 2.04, 12.816], [6.356, 0.044, 10.74], [4.639, 7.819, 14.303], [6.797, 8.0, 7.721], [1.216, 3.084, 9.403], [1.538, 8.068, 6.133], [9.853, 0.628, 8.402], [2.889, 5.972, 6.462], [6.051, 10.086, 6.28], [1.557, 6.821, 12.224], [1.492, 1.502, 9.294], [4.785, 4.361, 5.557], [4.602, 9.608, 12.296], [2.595, 3.602, 10.063], [5.012, 3.177, 13.407], [0.346, 0.408, 9.644], [9.567, 6.902, 5.913], [0.074, 3.341, 10.551], [7.902, 6.97, 11.56], [8.186, 4.154, 12.779], [9.976, 4.324, 5.881], [4.895, 9.647, 8.602], [7.15, 6.618, 8.514], [6.222, 2.207, 5.72], [0.609, 7.638, 13.278], [1.119, 6.996, 10.618], [7.487, 4.775, 5.448], [0.604, 3.731, 8.006], [3.409, 4.463, 6.44], [5.507, 8.925, 7.283], [6.265, 3.812, 6.006], [5.9, 0.09, 12.326], [3.06, 7.438, 12.36], [0.049, 7.833, 8.303], [10.097, 10.055, 13.646], [2.859, 7.511, 6.902], [8.478, 5.375, 11.71], [9.984, 9.557, 6.302], [8.771, 7.918, 14.448], [9.77, 0.587, 6.795], [8.988, 3.498, 20.467], [1.995, 8.749, 20.474], [7.239, 10.163, 20.953], [3.739, 1.103, 22.482], [9.703, 7.516, 17.412], [6.806, 8.178, 14.552], [1.995, 9.11, 18.092], [5.49, 2.25, 22.055], [1.572, 3.413, 17.589], [6.987, 2.217, 18.094], [3.744, 8.794, 22.433], [1.213, 0.297, 14.624], [4.532, 4.815, 13.799], [1.992, 6.027, 20.665], [7.241, 6.354, 22.477], [7.522, 2.183, 15.374], [7.24, 4.913, 20.951], [1.991, 3.499, 20.47], [6.39, 9.35, 16.273], [5.494, 3.496, 20.468], [3.74, 10.162, 20.956], [7.43, 7.541, 18.503], [8.99, 8.747, 20.471], [3.093, 2.97, 16.205], [0.242, 6.354, 22.479], [5.489, 0.776, 20.667], [7.241, 1.104, 22.477], [6.945, 9.937, 13.393], [7.474, 4.22, 15.557], [8.954, 4.588, 14.122], [8.99, 2.251, 22.052], [3.742, 3.545, 22.427], [7.162, 4.84, 18.884], [1.993, 7.498, 22.057], [1.991, 0.777, 20.666], [0.24, 1.105, 22.48], [3.742, 6.352, 22.478], [3.831, 4.826, 18.878], [4.072, 2.268, 17.779], [6.716, 6.238, 15.219], [0.241, 10.164, 20.955], [3.741, 4.913, 20.951], [8.836, 5.932, 18.27], [0.155, 5.273, 18.897], [5.683, 8.547, 18.247], [7.185, 0.75, 16.768], [7.129, 10.105, 18.734], [2.924, 5.033, 16.167], [4.802, 7.194, 17.152], [5.491, 7.499, 22.053], [1.991, 2.25, 22.055], [0.24, 8.795, 22.43], [5.54, 3.562, 18.393], [5.6, 4.329, 16.492], [8.929, 4.556, 16.795], [8.99, 0.774, 20.665], [2.058, 5.326, 18.111], [5.489, 8.748, 20.468], [4.665, 5.966, 15.599], [8.971, 0.114, 16.883], [5.491, 6.025, 20.662], [2.0, 7.249, 17.708], [7.238, 8.796, 22.427], [4.398, 2.464, 14.73], [7.241, 3.547, 22.429], [3.849, 9.649, 18.693], [0.238, 3.546, 22.426], [0.24, 4.914, 20.952], [8.991, 7.499, 22.056], [8.992, 6.026, 20.665], [6.672, 3.866, 13.294], [8.976, 9.098, 18.259], [2.046, 3.576, 12.877], [8.765, 2.717, 12.261], [1.52, 2.114, 15.344], [0.132, 3.097, 16.479], [1.564, 9.962, 16.352], [10.393, 5.824, 14.144], [10.418, 5.178, 11.085], [0.265, 9.882, 18.883], [4.976, 6.231, 12.628], [2.371, 2.379, 18.952], [7.635, 1.389, 13.65], [8.564, 2.355, 19.075]]}, "run_times": ["melt and quench of 2 cells with the learned potential PET-MAD, 64 runs (156 atoms): 1,979 to 5,468 s each on 4 vCPUs (AMD EPYC, Intel Xeon).", "r²SCAN relaxation, 126 runs (156 atoms): 79 to 797 s each on 16 vCPUs (AMD EPYC, Intel Xeon).", "HSE06 single point, 4 runs (156 atoms): 360 to 636 s each on 16 vCPUs (AMD EPYC, Intel Xeon)."]}